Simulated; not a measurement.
{"formula": "Ti2MoAu2", "space_group": "Cmmm", "property": "relaxed structure and formation energy", "method": {"name": "r²SCAN", "program": "our DFT code", "known_error": "On alloys and other crystals with few anions or none in our tests, it missed measured formation enthalpies by 0.05 eV per atom and volumes by 1.5% on average. Its competing phases and elements may have used any of our builds. Put on one zero, their energies agreed within 0.13 meV per atom in nine of ten, but about one magnetic run in fifty ended in another state."}, "notes": ["A learned potential took the relaxation's first steps, and DFT finished it. No distortion of lower symmetry was looked for, except any that an order of spins or orbitals brings, so the crystal may be unstable against one.", "The values with spin–orbit coupling rest on a further run, with no atom moved. All the others leave it out. In our tests on six compounds, our DFT code and VASP differed by 0.01 eV per atom on average in the coupling's effect on the formation energy.", "The hull is built from a list of measured and predicted phases of these elements, in the same method. Most of those were relaxed by a learned potential and then loosely by DFT, which in a few left the potential's cell as it was.", "In our tests the cohesive energies of 22 transition metals missed by 0.4 eV per atom on average, and a compound carries its elements' errors in proportion.", "The states at the Fermi level are averaged over about 0.1 eV.", "The formation energy is relative to ω-Ti (lower in r²SCAN than its usual form), bcc Mo and fcc Au.", "Our list of phases has no other structure of this formula, so none was compared."], "caution": "Some of these results are doubtful; see the notes after them.", "structure": {"cell": {"a": 3.241, "b": 16.728, "c": 3.177}, "sites": [["Ti", "4i", 0, 0.0886, 0], ["Mo", "2c", 0.5, 0, 0.5], ["Au", "4j", 0, 0.318, 0.5]], "relaxed_in": "r²SCAN", "before_relaxation": {"source": "a calculated one from the Alexandria database", "space_group": "Cmmm", "cell": {"a": 3.238, "b": 16.971, "c": 3.192}, "sites": [["Ti", "4i", 0, 0.0871, 0], ["Mo", "2c", 0.5, 0, 0.5], ["Au", "4j", 0, 0.3184, 0.5]]}}, "values": {"formation_energy_eV_per_atom": -0.323, "energy_above_hull_meV_per_atom": 71, "cohesive_energy_eV_per_atom": 4.69, "band_gap_eV": 0.0, "states_at_fermi_level_per_eV_per_atom": 0.59, "unenhanced_sommerfeld_coefficient_mJ_per_K2_per_mol_of_atoms": 1.39, "density_g_per_cm3": 11.29, "volume_Å3_per_atom": 17.22, "magnetic_order": "none", "formation_energy_with_spin_orbit_eV_per_atom": -0.336, "band_gap_with_spin_orbit_eV": 0.0, "states_at_fermi_level_with_spin_orbit_per_eV_per_atom": 0.56, "dimensions_of_bonding": 3, "is_polar": false, "nearest_neighbours_Å": {"Ti–Mo": 2.71, "Ti–Au": 2.76}, "neighbours": {"Ti": "4 Mo at 2.71 Å, 4 Au at 2.76 Å and 5 Ti (1 at 2.96, 2 at 3.18 and 2 at 3.24 Å)", "Mo": "8 Ti at 2.71 Å, 2 Au at 3.05 Å and 4 Mo (2 at 3.18 and 2 at 3.24 Å)", "Au": "4 Ti at 2.76 Å, 6 Au (2 at 2.79, 2 at 3.18 and 2 at 3.24 Å) and 1 Mo at 3.05 Å"}, "lowest_mixture_of_other_formulas": [{"formula": "TiAu", "space_group": "Pmma", "share_of_atoms": 0.6, "formation_energy_eV_per_atom": -0.478, "structure_is_from": "the Materials Project"}, {"formula": "TiMo4", "space_group": "R-3m", "share_of_atoms": 0.25, "formation_energy_eV_per_atom": -0.137, "structure_is_from": "OQMD"}, {"formula": "TiAu2", "space_group": "Cmcm", "share_of_atoms": 0.15, "formation_energy_eV_per_atom": -0.489, "structure_is_from": "our own calculations"}], "energy_above_that_mixture_meV_per_atom": 71}, "notes_on_the_results": {"notes": ["In a separate calculation of its elastic constants at 0 K, a strain lowered the structure's energy, so it came out mechanically unstable. These values are for it undistorted.", "No lower state came from starting with parallel or opposed spins."]}, "run_times": {"relaxation_and_ground_state": ["The learned potential PET-MAD, first guess at the structure, which DFT may not use (5 atoms): 12 s on 4 vCPUs (AMD EPYC).", "Our DFT code, r²SCAN single point, 9 runs: from 7 s (5 atoms, 432 k-points, light settings) to 23 s (10 atoms, 240 k-points, spin-polarised, light settings) on 4 vCPUs (AMD EPYC), summing to 2.0 min.", "Our DFT code, r²SCAN single point, 3 runs (10 atoms, spin-polarised, light settings): from 7 s (216 k-points) to 17 s (240 k-points) on 16 vCPUs (AMD EPYC), summing to 34 s.", "Our DFT code, r²SCAN relaxation (5 atoms, 480 k-points, 5 steps): 15 s on 4 vCPUs (AMD EPYC).", "Our DFT code, r²SCAN relaxation (5 atoms, 990 k-points, 4 steps): 9 s on 16 vCPUs (AMD EPYC).", "Our DFT code, r²SCAN single point with band energies (5 atoms, 528 k-points, bands at 398 k-points): 19 s on 4 vCPUs (AMD EPYC).", "Our DFT code, r²SCAN single point with density of states (5 atoms, 243 k-points, 1,944-point k-mesh for the density of states): 11 s on 4 vCPUs (AMD EPYC).", "Our DFT code, r²SCAN+SOC single point with density of states (5 atoms, 243 k-points, 1,944-point k-mesh for the density of states): 18 s on 16 vCPUs (AMD EPYC).", "Together these used 28 vCPU-minutes."]}}